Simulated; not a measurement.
{"formula": "Rb2LiFeAs2", "space_group": "Ibam", "property": "relaxed structure and formation energy", "method": {"name": "r²SCAN+rVV10", "program": "dft"}, "notes": ["A learned potential took the relaxation's first steps, and DFT finished it. No distortion of lower symmetry was looked for, except any that an order of spins or orbitals brings, so the crystal may be unstable against one.", "The hull is built from a list of measured and predicted phases of these elements, in the same method. Most of those were relaxed by a learned potential and then loosely by DFT, which in a few left the potential's cell as it was.", "In our tests the cohesive energies of 22 transition metals missed by 0.4 eV per atom on average, and a compound carries its elements' errors in proportion.", "Our list of phases has no other structure of this formula, so none was compared.", "r²SCAN puts the magnetic metals Cr, Fe and Co too low in energy beside many of their compounds, so one that has been made can seem unstable, most of all where that element is among its competing phases. In our tests, the formation energies of CoSb, Co₂P, Zr₂Co, HfCo₂, FeGe, FeSi and Cr₃Si lay about 0.1 to 0.2 eV per atom above measured ones, but those of Pt's alloys with Cr or Fe (CrPt₃, FePt, FePt₃ and Fe₃Pt) lay about as far below.", "Its gap is called direct or indirect in the zone of the magnetic cell, which is twice as large as the crystal's primitive cell and folds its bands.", "r²SCAN's large moments can open a gap in a chalcogenide or pnictide of Fe, Co or Ni that is really a metal, as FeSe is, though a real gap may also be over twice as wide.", "r²SCAN+rVV10 can choose the wrong magnetic order, or give one to a crystal that really has none."], "caution": "Some of these results are doubtful; see the notes after them.", "values": {"formation_energy_eV_per_atom": -0.562, "energy_above_hull_meV_per_atom": 0, "cohesive_energy_eV_per_atom": 2.95, "band_gap_eV": 0.92, "gap_is_direct": false, "least_direct_gap_eV": 0.93, "density_g_per_cm3": 4.16, "volume_Å3_per_atom": 25.49, "magnetic_order": "antiferromagnetic", "kind_of_order_is_decided_in_this_method": true, "net_moment_μB_per_formula_unit": 0.0, "dimensions_of_bonding": 3, "is_polar": false, "nearest_neighbours_Å": {"Fe–As": 2.46, "Li–As": 2.7, "Rb–As": 3.42}, "neighbours": {"Rb": "5 As at 3.42 to 3.76 Å, 2 Li at 3.45 Å and 2 Fe at 3.59 Å [1 more As at 4.06 Å]", "Li": "4 As at 2.70 Å [LiAs₄ tetrahedron, angles 97 to 122°]", "Fe": "4 As at 2.46 Å [FeAs₄ tetrahedron, angles 102 to 116°]", "As": "2 Fe at 2.46 Å, 2 Li at 2.70 Å and 5 Rb at 3.42 to 3.76 Å"}, "shortest_distances_of_other_pairs_Å": {"Li–Li": 3.09, "Fe–Fe": 3.09, "Li–Fe": 3.17, "Rb–Rb": 3.89}, "lowest_mixture_of_other_formulas": [{"formula": "Rb5As4", "space_group": "C2/m", "share_of_atoms": 0.583, "formation_energy_eV_per_atom": -0.565, "structure_is_by_analogy": true}, {"formula": "Li3As", "space_group": "P6_3/mmc", "share_of_atoms": 0.222, "formation_energy_eV_per_atom": -0.815, "structure_is_from": "the Materials Project"}, {"formula": "Fe", "share_of_atoms": 0.148}, {"formula": "RbFe2As2", "space_group": "I4/mmm", "share_of_atoms": 0.046, "formation_energy_eV_per_atom": -0.387, "structure_is_from": "our own calculations"}], "energy_above_that_mixture_meV_per_atom": -33}, "structure": {"cell": {"a": 6.346, "b": 15.608, "c": 6.177}, "sites": [["Rb", "8j", 0.2247, 0.175, 0], ["Li", "4a", 0, 0, 0.25], ["Fe", "4b", 0.5, 0, 0.25], ["As", "8j", 0.2193, 0.4162, 0]], "relaxed_in": "r²SCAN+rVV10", "before_relaxation": {"source": "a calculated one from the Alexandria database", "space_group": "Ibam", "cell": {"a": 6.191, "b": 21.537, "c": 5.93}, "sites": [["Rb", "8j", 0.237, 0.1419, 0], ["Li", "4a", 0, 0, 0.25], ["Fe", "4b", 0.5, 0, 0.25], ["As", "8j", 0.2144, 0.4406, 0]]}}, "notes_on_the_results": {"notes": ["The crystal's relaxation moved far from the starting structure.", "Through its 4 As, Li shares edges with 2 Li and 2 Fe, and corners with 4 Fe. Through its 4 As, Fe shares edges with 2 Li and 2 Fe, and corners with 4 Li. That count leaves out Rb.", "The crystal's strongest bonds, judged by their lengths, formed layers before its relaxation, and now form a three-dimensional network. A bond that joins them, Rb–As, has shortened from 6.43 to 3.76 Å.", "The formation energy is relative to bcc Rb, bcc Li, ferromagnetic bcc Fe and grey As."], "on_the_method": {"known_error": "On compounds with a large volume per atom in our tests, it missed measured formation enthalpies by 0.06 eV per atom and volumes by 1.7% on average. Its competing phases and elements may have used any of our builds. Put on one zero, their energies agreed within 0.13 meV per atom in nine of ten, but about one magnetic run in fifty ended in another state."}}, "run_times": {"relaxation_and_ground_state": ["The learned potential PET-OMat, first guess at the structure, which DFT may not use (12 atoms): 13 s on 4 vCPUs (Intel Xeon).", "r²SCAN+rVV10 single point, 2 runs (12 atoms): 16 s (120 k-points, light settings) and 37 s (32 k-points, spin-polarised) on 4 vCPUs (Intel Xeon).", "r²SCAN+rVV10 single point, 17 runs (spin-polarised): from 6 s (12 atoms, 128 k-points, light settings) to 55 s (24 atoms, 64 k-points, light settings) on 16 vCPUs, summing to 6.0 min.", "r²SCAN+rVV10 relaxation, 3 runs (spin-polarised): from 24 s (12 atoms, 120 k-points, 5 steps) to 69 s (12 atoms, 100 k-points, 16 steps) on 16 vCPUs (Intel Xeon), summing to 2.1 min.", "r²SCAN+rVV10 single point (12 atoms, 32 k-points, spin-polarised): 67 s on 4 vCPUs (Intel Xeon).", "r²SCAN+rVV10 relaxation (12 atoms, 120 k-points, spin-polarised, 6 steps): 2.0 min on 16 vCPUs (Intel Xeon).", "r²SCAN+rVV10 single point with band energies, 3 runs (24 atoms, 72 k-points, spin-polarised): from 37 s (bands at 53 k-points) to 64 s (bands at 91 k-points) on 16 vCPUs, summing to 2.7 min.", "Together these used 3.6 vCPU-hours."]}}